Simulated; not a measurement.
{"formula": "NbVO4", "space_group": "I4_1md", "property": "core-level binding energy in X-ray photoemission", "of": {"line": "O 1s"}, "method": {"name": "r²SCAN+U (U = 1 eV on V) without the valence electrons' spin–orbit coupling, with a core electron taken out of one atom in a supercell of 48 atoms, and the valence electrons relaxed (ΔSCF)", "program": "dft", "known_error": "We have set no line with a U against a measurement. Without one, r²SCAN's own energies in crystals with a gap were usually too high, by up to 1.3 eV for a 1s line and 3.8 for others."}, "notes": ["The spins were started in the crystal's ferromagnetic order.", "Counted from the valence band's top, an energy tells as much of that top as of the atom's charge, and a spectrum that is counted from the Fermi level would lie higher.", "The sites of O are numbered as the structure lists them, and a value without a site is the mean over its atoms.", "The energies are the calculation's own, with no measured line to set their scale. In the supercell, the DFT code's search for a lower state of the electrons was off. Satellites, vibrations and surfaces are left out.", "The remaining notes are on the crystal's structure and ground state.", "In our tests on oxides, the gap in r²SCAN with a U missed measured ones by 0.5 eV on average, and was about as often too wide as too narrow.", "r²SCAN+U can choose the wrong magnetic order, or give one to a crystal that really has none."], "caution": "The crystal's structure or ground state is in some doubt; see the notes after the results.", "structure": {"cell": {"a": 6.623, "c": 6.068}, "sites": [["Nb", "4a", 0, 0, 0], ["V", "4a", 0, 0, 0.4876], ["O", "8b", 0, 0.2984, 0.4788], ["O", "8b", 0, 0.302, 0.99]], "relaxed_in": "r²SCAN+U (U = 1 eV on V)", "starting_structure": "a guess, made by putting other elements into another crystal's structure, and relaxing or resizing it with learned potentials"}, "values": {"binding_energy_from_the_valence_band_top_eV": 529.36, "binding_energy_from_the_valence_band_top_by_site_eV": {"O1": 529.4, "O2": 529.33}, "counted_from": "the valence band's top"}, "ground_state": {"method": "r²SCAN+U", "program": "dft", "energy_above_hull_meV_per_atom": 5, "magnetic_order": "ferromagnetic"}, "notes_on_the_results": {"notes": ["The same calculation in plain r²SCAN gives a mean of 529.82 eV.", "The hole leaves the supercell charged. The DFT code adds 0.33 eV for its periodic images, with the electrons' permittivity of 7.5 to 7.9 that it gives in PBEsol+U.", "The remaining notes are on the crystal's structure and ground state.", "The crystal lies 5 meV per atom above another structure of this formula, one from OQMD in space group C2/m."]}, "run_times": {"this_property": ["r²SCAN+U single point (12 atoms, 4×4×4 k-mesh, spin-polarised): 7 s on 4 vCPUs (AMD EPYC).", "PBEsol+U DFPT permittivity and Born charges with their ground state (12 atoms, 256 k-points, 256-point k-mesh for the field's response in a reduced basis, spin-polarised): 1.7 min on 16 vCPUs (AMD EPYC).", "pydefect, image-charge correction: 2 s on 4 vCPUs (Intel Xeon).", "r²SCAN+U ΔSCF core-level binding energy from a ground state and a core-hole run, 2 runs (48 atoms, 16 k-points, spin-polarised): 72 to 95 s each on 16 vCPUs (AMD EPYC).", "r²SCAN single point (12 atoms, 4×4×4 k-mesh, spin-polarised): 10 s on 4 vCPUs (AMD EPYC).", "r²SCAN ΔSCF core-level binding energy from a ground state and a core-hole run, 2 runs (48 atoms, 16 k-points, spin-polarised): 68 s to 1.8 min each on 16 vCPUs (AMD EPYC).", "Together these used 2.0 vCPU-hours."]}}